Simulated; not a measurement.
{"formula": "Zr2Ti", "space_group": "Pnma", "property": "Bader charges", "method": {"name": "r²SCAN, with Bader's analysis of the density", "program": "our DFT code", "known_error": "In our tests on over 100 crystals, our DFT code's and VASP's mean charges of an element differed by 0.01 e in the median, and by about 0.3 e at most, in perchlorates, where our DFT code's match a calculation with all the electrons."}, "notes": ["Sites are numbered by element in the order of the structure's list, and are given only where an element's atoms differ by 0.05 e or more.", "A Bader charge is not an oxidation state: in a salt it's usually smaller, and in an alloy it also counts how the atoms share the space.", "Our own script averages the atoms' charges, and gives any maximum of the density on a bond between two like atoms of a non-metal or metalloid to those atoms.", "Electrons between the atoms, as in an electride, count as an atom's unless the density has a maximum there."], "caution": "The crystal's structure or ground state is in some doubt; see the notes after the results.", "structure": {"cell": {"a": 8.51, "b": 3.105, "c": 9.759}, "sites": [["Zr", "4c", 0.0639, 0.25, 0.1355], ["Zr", "4c", 0.1061, 0.25, 0.6098], ["Ti", "4c", 0.2519, 0.25, 0.8747]], "relaxed_in": "r²SCAN", "starting_structure": "a calculated one from the Open Quantum Materials Database"}, "values": {"mean_charges_e": {"Zr": 0.22, "Ti": -0.44}, "charges_of_unlike_sites_e": {"Zr1": 0.42, "Zr2": 0.03}, "mean_basin_volumes_Å3": {"Zr": 21.6, "Ti": 21.2}}, "ground_state": {"method": "r²SCAN", "program": "our DFT code", "energy_above_hull_meV_per_atom": 57, "magnetic_order": "none"}, "notes_on_the_results": {"notes": ["The remaining notes are on the crystal's structure and ground state.", "Another structure of this formula, one from OQMD in space group Cmcm, lies 14 meV per atom below the crystal."]}, "run_times": {"this_property": ["Our DFT code, r²SCAN single point with Bader charges (12 atoms, 360 k-points): 23 s on 16 vCPUs (AMD EPYC)."]}}